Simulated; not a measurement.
{"formula": "SrS2", "space_group": "I4/mcm", "property": "doping limits", "method": {"name": "r²SCAN supercells of the charged native defects, at one k-point, corrected for their size, and set against HSE06's band edges", "program": "VASP 6.6.1, with our DFT code for the band edges and the permittivity, and pydefect 0.10.1 for the correction", "known_error": "Where two crystals' limits differed by 0.75 eV or more, the one with the lower value had reached the higher measured carrier density in 26 of 26 p-type pairs, mostly against three oxides, and 36 of 47 n-type ones, and in wide gaps the limits can be too hopeful by 0.7 eV or more."}, "notes": ["The limits are from vacancies of Sr and S; the vacancy of a whole S₂ group; interstitial Sr and S; the antisites Sr on S and S on Sr. Net charges are in brackets, with any spin. The elements' usual charges are no guide here, so each is taken with its electrons paired at growing charges of both signs, up to one that is too great for it, and beyond 4 only as far as its ions' full charges lead. One that involves only Sr keeps its usual charge, though. Unpaired electrons are tried where one of those states has a level for them. A listed state needn't be the defect's stable one anywhere in the gap, and at a high charge may include carriers that the host traps beside it. A defect that rebuilds its bonds in a way that wasn't calculated may cost less, which would make a limit too hopeful. No group was calculated as an interstitial. The supercell has 48 atoms, and its images lie 11.6 Å apart. There, at one mean-value k-point, away from Γ, VASP relaxed 65 defect structures with PBEsol, and then, with r²SCAN, each defect's best at each charge that it held. A relaxation stops, often at its first step in the second functional, once it is predicted to gain under 4 meV more in the first or 8 meV in the second, and that gain is counted. One that runs out of steps may have up to 50 meV left. The size correction (after Kumagai and Oba) uses a static permittivity of 9.2 to 9.5 by axis.", "A limit is the Fermi level at which the first of these native defects costs nothing, and says nothing of whether a dopant dissolves or is shallow.", "The remaining notes are on the crystal's structure and ground state.", "The measured crystal that matches it was made under high pressure, and may be only metastable at normal pressure.", "The gap in r²SCAN is typically 20 to 30% too narrow, by our tests."], "caution": "The crystal's structure or ground state is in some doubt; see the notes after the results.", "values": {"host_band_gap_eV": 2.35, "p_type_limit_above_valence_band_eV": -1.28, "n_type_limit_below_conduction_band_eV": 1.34, "growth_for_these_limits": "the only one that competing phases leave"}, "structure": {"cell": {"a": 6.128, "c": 7.683}, "sites": [["Sr", "4a", 0, 0, 0.25], ["S", "8h", 0.1218, 0.6218, 0]], "relaxed_in": "r²SCAN", "starting_structure": "a measured one from the Crystallography Open Database"}, "ground_state": {"method": "r²SCAN", "program": "our DFT code", "energy_above_hull_meV_per_atom": 22, "magnetic_order": "none"}, "notes_on_the_results": {"notes": ["Aligned by the mean electrostatic potential, HSE06's valence-band top lies 0.40 eV below r²SCAN's, and its conduction-band bottom 0.27 eV above r²SCAN's, whose gap is 1.68 eV with the supercell's settings. The chemical potentials are bounded by the crystal's competing phases, calculated in our DFT code with r²SCAN at 0 K. Any lower form of its own formula is ignored. These energies put the crystal 22 meV per atom above its competing phases of other formulas, which is within the functional's error, so it is taken as level with them, which narrows the chemical potentials' range or fixes them.", "p-type limit: −1.28 eV, counted from the valence-band top into the gap, and so inside the band. Only with the Fermi level there would the S₂ vacancy (2+) cost nothing. This is with chemical potentials, counted from the elements at 0 K, of −4.93 eV for Sr and 0.00 eV for S, in equilibrium with elemental S and solid SrS from the Materials Project.", "In that growth, with the Fermi level at the valence-band top, the formation energies, in the order in which the donors would pin it, are 2.57 eV for the S₂ vacancy (2+), 2.71 eV for interstitial S (2+), 2.01 eV for interstitial S (+, spin 1/2), 4.52 eV for Sr on S (2+), 4.79 eV for interstitial Sr (2+), 3.48 eV for the S₂ vacancy (+, spin 1/2), 5.24 eV for Sr on S (+, spin 1/2) and 5.55 eV for interstitial Sr (+, spin 1/2). Where a defect costs more at a greater charge, by these energies it never takes that charge with the Fermi level in the gap. Around the S₂ vacancy (2+), its 6 nearest S (at first 3.28 to 3.98 Å away) move about 0.15 Å inwards, and its 8 nearest Sr (at first 3.62 Å away) move about 0.15 Å outwards, counted from where the group's middle was.", "n-type limit: 1.34 eV, counted from the conduction-band bottom into the gap. With the Fermi level there, the Sr vacancy (2−) costs nothing. This is in the same growth.", "In that growth, with the Fermi level at the conduction-band bottom, the formation energies, in the order in which the acceptors would pin it, are −2.68 eV for the Sr vacancy (2−), −1.75 eV for S on Sr (2−), −1.76 eV for S on Sr (3−, spin 1/2), −1.79 eV for S on Sr (4−), −1.35 eV for the S vacancy (4−), −0.88 eV for the S vacancy (3−, spin 1/2), −0.57 eV for the S vacancy (2−), −1.36 eV for the S vacancy (5−, spin 1/2), −0.81 eV for the S₂ vacancy (4−), −0.52 eV for the S₂ vacancy (5−, spin 1/2), −0.12 eV for the S₂ vacancy (3−, spin 1/2), 0.46 eV for interstitial S (4−), 0.32 eV for the S₂ vacancy (2−), 0.90 eV for interstitial S (5−, spin 1/2), 0.56 eV for interstitial S (3−, spin 1/2), 0.69 eV for interstitial S (2−), 0.46 eV for the S vacancy (−, spin 1/2), 1.51 eV for the S₂ vacancy (−, spin 1/2), 1.86 eV for interstitial S (−, spin 1/2), 4.23 eV for Sr on S (2−) and 5.10 eV for Sr on S (−, spin 1/2). Where a defect costs more at a greater charge, by these energies it never takes that charge with the Fermi level in the gap. For Sr on S (4−) there is only a rough estimate from PBEsol, by which it would pin the Fermi level later. Around the Sr vacancy (2−), its 8 nearest S (at first 3.10 Å away) move about 0.1 Å outwards.", "The S vacancy (2+), the S vacancy (+), the S₂ vacancy (4+), the S₂ vacancy (3+), interstitial S (4+), interstitial S (3+), Sr on S (4+), Sr on S (3+), S on Sr (2+) and S on Sr (+) are left out, since each doesn't hold that charge here, and takes electrons from the valence band or from distant atoms. Whether a defect holds a charge was tested only in PBEsol or r²SCAN, so a state that is left out might be held with the Fermi level between r²SCAN's band edge and HSE06's. The p-type limit lies beyond r²SCAN's own band edge, so such a state could pin the Fermi level sooner. A hole or an electron in a wide orbital that is made of a band's own states is taken to move with that band's edge from r²SCAN to HSE06. The formation energies above include that change, which is 0.79 eV for interstitial S (2+) and 0.40 eV for interstitial S (+, spin 1/2). Far inside a band, a charge state that wasn't calculated can form first. So may one that the defect doesn't hold at the band's edge. Such a limit can therefore be too hopeful, by up to about 1 eV.", "The remaining notes are on the crystal's structure and ground state.", "Only estimates put some other structures of this formula higher, so one may still be lower. They rest partly on a stored DFT result in ABINIT's r²SCAN, shifted by a fit to the scale of our DFT code's r²SCAN, and partly on a structure that a learned potential relaxed, and DFT didn't."]}, "run_times": {"this_property": ["Our DFT code, r²SCAN single point (6 atoms, 75 k-points): 6 s on 4 vCPUs (Intel Xeon Platinum 8259CL).", "Our DFT code, HSE06 single point with band energies (6 atoms, 75 k-points, bands at 4 k-points): 20 s on 16 vCPUs (Intel Xeon).", "Our DFT code, r²SCAN single point with band energies (6 atoms, 5×5×5 k-mesh, bands at 4 k-points): 7 s on 4 vCPUs (Intel Xeon).", "Our DFT code, r²SCAN DFPT Γ-point phonons, permittivity and Born charges with their ground state (6 atoms, 5×5×5 k-mesh, further k-points of its own for the field's response): 10 s on 16 vCPUs (AMD EPYC).", "pydefect, finite-size charge corrections, 94 runs: 1 to 4 s each on 4 vCPUs, summing to 3.8 min.", "Its runs, timed or not, include those on the perfect crystal, and any on an element, but not those behind its hull of competing phases."]}}